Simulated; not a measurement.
{"film": "amorphous In–Ga oxide (In:Ga = 1:5)", "defect": "one N in place of an O", "series": "N atoms in place of O in amorphous In–Ga oxide (In:Ga = 1:5), from site to site", "method": "Plane-wave PAW DFT in our DFT code, at the one k-point (¼, ¼, ¼) and at the film's own fixed lattice. r²SCAN found the structures, with the middle of a smooth cutoff at 330 eV in the searches and then at 540 eV. HSE06, DD-PBE0 and HISS are single points at those structures, at 510 eV. DD-PBE0 has 1/ε∞ = 0.298 of exact exchange, by the film's calculated ε∞, and HISS is a double range-separated hybrid. An even number of electrons was relaxed without spin, and then tested for a lower magnetic state in r²SCAN, but not in the hybrids. \"HSE06, relaxed\" is no single point, but has each structure converged again in HSE06. At each charge DFT relaxed starting structures about the site. Where a first round of those gave a form of the wanted sort, with an even number of electrons, a learned potential proposed more. The lowest form of that sort was taken, which needn't be the lowest in the cell. Where hops were searched, it then settled, step by step, into any lower minimum that it reaches with its charge kept, either over less than 0.2 eV or, if that minimum is no hop away, by a way no higher than its lowest hop. The film wasn't annealed about it. At −1 it's the ion N³⁻ at the chosen O's site, or within 2.5 Å of it. At 0 that N has one hole, and at +1 it's bonded to a neighbouring O, wherever the two then lie. A lone N with two holes, or one that is bonded to several O, wasn't searched. A single hole counts as trapped if two atoms have at least 0.45 of its spin in r²SCAN, by Hirshfeld's moments. r²SCAN tends to spread a hole, and to distort the film too little about it. It may find none where a hybrid would, and the hybrids' single points may bind one too weakly. That, or a missed form, would make the correlation energy U too low. A formation energy has the Fermi level at the same method's conduction edge, counts N from ½N₂ and O from ½O₂ at rest, and has Kumagai and Oba's correction for a charge's images. A level (q/q′) is the Fermi level at which those charges' lowest forms tie. Unless they say otherwise, levels are counted from the same method's conduction edge in the perfect cell, with its atoms at rest, so a positive one is in the band. The valence edge is that cell's highest filled level, and a level under it means that the holes would rather be in the band. Two charges' forms may lie at different places, and what is calculated from both then includes the energy of that move. The edges are from a 2×2×2 mesh through Γ. Electrons that spread over more than a quarter of the atoms are the band's, and give no value. Atoms' charges and spins, lengths and harmonic wavenumbers are r²SCAN's, the last with all but the defect's own atoms held. A free energy adds the ideal gases, those atoms' modes and an O₂'s spin states, less the chosen O's three modes for each O of the film that those atoms include or replace, and no other change in the film's vibrations or edges. To see whether the glass itself had relaxed, each of r²SCAN's forms was undone and relaxed, which can miss a gain. A form one hop away wasn't, and may include one. It's the end of a hop that was recorded, and others may end lower. In, Ga and Zn count as bonded to O, F or N within 2.65, 2.35 and 2.5 Å, and to Cl within 0.35 more. Two anions are bonded within 2.1 Å, or 2.3 with Cl. A metal's count of O leaves out an added O₂. Its bond to O is broken or made if it passes that length by 0.15 Å on both sides. Coordinates are in Å from the middle of the defect's anions, or from the O that has most of a lone hole, as are a form's distances to the chosen site and to other forms. The film's change leaves out any atom that is added or taken out, with its bonds.", "film's_making": "The film is modelled by 8 cubic, periodic and stoichiometric cells of 180 atoms, with no surface and no hydrogen of their own. A learned potential cooled each from a melt, at 10 K/ps from 1,900 to 700 K, at no pressure. r²SCAN relaxed the cells to zero pressure, though a cube keeps a shear stress of about 1 GPa, and aged them: it put a vacancy (neutral, and +2) or a proton at each O, or a hydride beside each metal atom, relaxed, undid that and relaxed again, and kept any form that was over 0.04 eV lower with no O–O or metal–metal bond. A wider search can still find lower ones. A sputtered or ALD film isn't made so, and its structure may differ.", "known_errors": "At 30 sites of ten such defects in three compositions, r²SCAN's search was repeated with up to twice the starts and other random shakes. Of their 55 forms, 51 kept their energy within 0.05 eV. The other four differed by 0.3 to 0.5 eV (20 to 35% of r²SCAN's mean gap), two each way, so a search can miss a lower form. In cells four times as large, relaxed again in r²SCAN at the lower cutoff and with no new search, 55 formation energies moved by 0.13 eV, and 39 levels by 0.12 (root mean squares; both about 9% of that gap). Those of charged added O, of two holes and of two trapped electrons moved by up to 0.5. At the same structures, 16 r²SCAN levels differed in VASP by 0.04 eV, and 47 formation energies by 0.08 (root mean squares; 3 and 6% of that gap). From each method's conduction edge, 27 two-electron levels of added O, and of N, F or Cl in an O's place, lay on average 0.60 eV higher in r²SCAN than in the RPA with G₀W₀'s edge, and 0.42 higher in HSE06 (20 and 14% of G₀W₀'s gap). DD-PBE0's and HISS's differed from the RPA's by 2 and 4% of it (root mean squares).", "lab_check": "No energy or level of this defect in an amorphous film was compared with a measurement, so those and their trends with composition are unchecked. In crystals, the enthalpies of making Zn₃N₂, GaN and InN from their metals' oxides and N₂, with O₂ given off, were compared with measured ones, at 298 K and with r²SCAN's harmonic modes. HSE06's were 8% too low (0.39 eV for each N; a root mean square), which misses our bar of 0.2 eV, DD-PBE0's 8%, r²SCAN's 6% and HISS's 3%. HSE06's changes between metals were off by 22% of the measured changes, within our bar of 50%. In crystalline ZnO, the (0/−1) level's depth under the conduction edge was compared with a measured optical threshold. HSE06's was 45% too shallow (0.95 eV), which misses our bar of 0.3 eV, r²SCAN's 72%, DD-PBE0's 30% and HISS's 27%, though a threshold can overstate a level's depth. There HSE06 puts most of the neutral form's hole on N, as is observed. The level's change between oxides is unchecked. HSE06's gap of amorphous InGaZnO₄ is 21% under measured ones, and DD-PBE0's and HISS's are 8 to 9% over.", "cell": {"atoms": "In12 Ga60 O108", "side_Å": 12.98, "film's_density_g/cm³": 5.5}, "site": "cell 8, site 99 (InGa2), an O that was chosen at random, apart from its cell's others", "that_O_in_the_perfect_film": {"its_metals_(and_how_many_O_each_has)": "Ga at 1.87 Å (4 O), Ga at 1.89 Å (5 O), In at 2.13 Å (5 O)", "Bader_charge_e": -1.31, "electron's_potential_energy_over_the_mean_at_O_eV": 0.09, "atoms_within_3.5_Å_of_it_xyz": "O 0.00 0.00 0.00; Ga -0.55 -0.44 1.73; Ga 0.70 -0.53 -1.67; In -1.09 1.75 -0.53; O 0.08 1.31 -2.31; O -2.26 -1.54 0.46; O -1.31 1.23 2.12; O 1.43 -2.22 -1.11; O 1.05 -0.38 2.69; O -0.74 -1.38 -2.52; Ga -1.89 -2.13 -1.26; O -0.09 3.20 0.79; O -2.96 0.85 -1.19; Ga 2.38 -2.26 0.43; O 2.51 0.09 -2.15; O 3.38 -0.72 0.47"}, "cell's_gap_eV": {"r²SCAN": 1.92, "HSE06": 3.04, "DD-PBE0": 4.22, "HISS": 4.04, "HSE06, relaxed": 3.08}, "calculated_static_permittivity_in_the_correction": 11.8, "charges": [{"charge": "+1", "starting_structures": "33", "it_is": "N bonded to an O", "bonds": ["O–N at 1.501 Å"], "its_anions": [{"atom": "O", "its_metals_(and_how_many_O_each_has)": "Ga at 1.92 Å (4 O), Ga at 1.98 Å (5 O)", "Bader_charge_e": -0.91}, {"atom": "N", "its_metals_(and_how_many_O_each_has)": "Ga at 1.90 Å (3 O), Ga at 2.06 Å (4 O), In at 2.20 Å (4 O)", "Bader_charge_e": -0.89}], "from_the_chosen_site_Å": 1.5, "film's_change": {"furthest_move": "O by 0.71 Å", "move_over_0.5_Å": "1 O", "bonds_broken": "1 Ga–O"}, "atoms_within_3.5_Å_xyz": "O -0.59 -0.46 -0.03; N 0.59 0.46 0.03; Ga 0.84 0.35 1.92; Ga -0.62 -1.56 -1.61; Ga 1.86 0.17 -1.57; Ga -2.40 0.29 -0.31; In 0.02 2.49 -0.60; O 0.59 -0.66 -2.65; O -1.85 1.71 -1.33; O -0.36 -0.80 2.75; O -2.38 -1.12 -1.74; O 2.63 -1.52 -1.00; O 0.13 1.90 2.58; O -2.53 1.41 1.41; O 0.21 -3.07 -1.11; O 1.32 2.04 -2.21", "its_own_atoms'_wavenumbers_cm⁻¹": [841, 690, 559, 481, 404, 306], "formation_energy_eV": {"r²SCAN": 5.47, "HSE06": 5.56, "DD-PBE0": 6.07, "HISS": 6.11, "HSE06, relaxed": 5.59}, "of_which_the_images'_correction_in_r²SCAN_eV": 0.09, "to_add_for_a_free_energy_eV": {"against": "1 bar of N₂ and 0.2 bar of O₂", "100 °C": -0.04}}, {"charge": "0", "starting_structures": "8, of which 1 shared their charge with a band, or had no bond to hold it", "its_anions": [{"atom": "N", "its_metals_(and_how_many_O_each_has)": "Ga at 1.93 Å (3 O), Ga at 1.97 Å (4 O), In at 2.17 Å (4 O)", "Bader_charge_e": -1.14, "spin": 0.8}], "atoms_with_at_least_0.1_of_the_hole's_spin": [{"atom": "N", "its_metals_(and_how_many_O_each_has)": "Ga at 1.93 Å (3 O), Ga at 1.97 Å (4 O), In at 2.17 Å (4 O)", "Bader_charge_e": -1.14, "spin": 0.8, "is_the_defect's_own_atom": true}], "from_the_chosen_site_Å": 0.17, "film's_change": {"furthest_move": "O by 0.93 Å", "move_over_0.5_Å": "3 O and 1 Ga", "bonds_broken": "4 Ga–O", "bonds_made": "1 In–O and 2 Ga–O"}, "atoms_within_3.5_Å_xyz": "N 0.00 0.00 0.00; Ga 0.84 -0.91 -1.47; Ga -0.63 -0.51 1.79; In -1.06 1.78 -0.66; O -2.13 -1.36 0.54; O -0.69 -1.37 -2.41; O -1.28 1.11 2.43; O 0.95 -0.50 2.82; Ga -1.84 -2.12 -1.14; O 2.26 0.05 -2.13; O 1.46 -2.60 -1.03; O -0.07 3.03 0.92; O 3.07 -0.80 0.50; O -0.20 1.95 -2.63; O -2.98 0.87 -1.12; Ga 2.37 -2.48 0.53; Ga 3.37 0.82 -0.45", "formation_energy_eV": {"r²SCAN": 4.46, "HSE06": 4.57, "DD-PBE0": 4.59, "HISS": 4.65, "HSE06, relaxed": 4.57}}, {"charge": "−1", "starting_structures": "33", "it_is": "a nitride ion", "its_anions": [{"atom": "N", "its_metals_(and_how_many_O_each_has)": "Ga at 1.91 Å (3 O), Ga at 1.92 Å (3 O), Ga at 2.10 Å (4 O), In at 2.19 Å (4 O)", "Bader_charge_e": -1.59}], "from_the_chosen_site_Å": 0.58, "film's_change": {"furthest_move": "O by 0.91 Å", "move_over_0.5_Å": "3 O and 1 Ga", "bonds_broken": "4 Ga–O", "bonds_made": "1 In–O and 2 Ga–O"}, "atoms_within_3.5_Å_xyz": "N 0.00 0.00 0.00; Ga -0.10 -0.12 1.90; Ga 1.22 -0.55 -1.38; Ga -1.25 -1.48 -0.82; In -0.71 2.01 -0.47; O -0.24 -1.02 -2.43; O -2.23 -1.39 0.82; O -0.86 1.50 2.42; O -2.69 1.24 -0.94; O 1.92 -2.23 -1.02; O 1.48 -0.06 2.88; O 2.61 0.47 -1.98; O -0.64 -3.22 -0.63; O 0.17 2.34 -2.46; Ga -3.40 -0.19 0.06; O -1.21 -1.12 3.07", "its_own_atoms'_wavenumbers_cm⁻¹": [744, 518, 430], "highest_filled_Kohn–Sham_level,_where_it's_over_the_valence_edge_and_lies_at_the_defect,_from_the_conduction_edge_eV": {"HSE06": -2.66, "DD-PBE0": -3.81, "HISS": -3.53, "HSE06, relaxed": -2.7}, "formation_energy_eV": {"r²SCAN": 3.53, "HSE06": 3.32, "DD-PBE0": 2.87, "HISS": 3.09, "HSE06, relaxed": 3.3}, "of_which_the_images'_correction_in_r²SCAN_eV": 0.16, "to_add_for_a_free_energy_eV": {"against": "1 bar of N₂ and 0.2 bar of O₂"}}], "between_the_charges'_forms_in_r²SCAN_Å": {"+1 and 0": 1.5, "+1 and −1": 1.0, "0 and −1": 0.5}, "levels_from_the_conduction_edge_eV": {"(+1/−1)": {"r²SCAN": -0.97, "HSE06": -1.12, "DD-PBE0": -1.6, "HISS": -1.51, "HSE06, relaxed": -1.15}, "(+1/0)": {"r²SCAN": -1.01, "HSE06": -0.99, "DD-PBE0": -1.48, "HISS": -1.45, "HSE06, relaxed": -1.02}, "(0/−1)": {"r²SCAN": -0.93, "HSE06": -1.25, "DD-PBE0": -1.72, "HISS": -1.56, "HSE06, relaxed": -1.28}}, "those_levels_over_the_valence_edge_eV": {"(+1/−1)": {"r²SCAN": 0.95, "HSE06": 1.92, "DD-PBE0": 2.62, "HISS": 2.54, "HSE06, relaxed": 1.93}, "(+1/0)": {"r²SCAN": 0.91, "HSE06": 2.05, "DD-PBE0": 2.74, "HISS": 2.59, "HSE06, relaxed": 2.06}, "(0/−1)": {"r²SCAN": 0.99, "HSE06": 1.79, "DD-PBE0": 2.5, "HISS": 2.48, "HSE06, relaxed": 1.8}}, "correlation_energy_U,_the_second_electron's_level_less_the_first's_eV": {"r²SCAN": 0.08, "HSE06": -0.26, "DD-PBE0": -0.24, "HISS": -0.1, "HSE06, relaxed": -0.26}, "stablest_of_these_charges_at_the_conduction_edge,_before_any_hop": {"r²SCAN": "−1", "HSE06": "−1", "DD-PBE0": "−1", "HISS": "−1", "HSE06, relaxed": "−1"}, "those_methods_agree_on_it": true, "formation_energy_of_this_site's_bare_vacancy,_before_any_settling_elsewhere,_by_charge_eV": {"0": {"r²SCAN": 4.23, "HSE06": 4.09, "DD-PBE0": 4.2, "HISS": 4.55, "HSE06, relaxed": 4.1}}, "energy_of_filling_it_from_½N₂,_with_electrons_at_the_conduction_edge_eV": {"from charge 0 to −1": {"r²SCAN": -0.69, "HSE06": -0.77, "DD-PBE0": -1.34, "HISS": -1.45, "HSE06, relaxed": -0.8}}, "note_on_the_runs": "A run of rough relaxations has up to four, with the time of all and the steps of the longest.", "run_times": ["rough r²SCAN relaxations of a search, in our DFT code, 42 runs (180 atoms): 99 to 3,379 s each on 4 vCPUs (AMD EPYC, AMD EPYC 9755, Intel Xeon).", "relaxations with a learned potential, and not DFT, 2 runs (180 atoms): 5 to 7 s each on one shared H100.", "r²SCAN relaxation and single point, in our DFT code, 5 runs (180 atoms): 201 to 702 s each on 8 vCPUs (AMD EPYC, Intel Xeon).", "single points in HSE06, DD-PBE0, HISS, with the search for lower states, in our DFT code, 4 runs (180 atoms): 40 to 85 s each on one H100.", "HSE06 relaxation and single point, in our DFT code, 4 runs (180 atoms): 22 to 40 s each on one H100.", "r²SCAN force constants by finite differences, in our DFT code, 3 runs (180 atoms): 225 to 419 s each on 8 vCPUs (AMD EPYC).", "the molecule N₂ in each method, with its modes, in our DFT code (2 atoms): 297 s on 8 vCPUs (AMD EPYC).", "the molecule O₂ in each method, in our DFT code (2 atoms): 52 s on one H200.", "rough r²SCAN relaxations of a search, in our DFT code (180 atoms): 34 s on 8 vCPUs (AMD EPYC).", "single points in r²SCAN, HSE06, DD-PBE0, HISS, with the search for lower states, in our DFT code (180 atoms): 133 s on one H100.", "single points in HSE06, with the search for lower states, in our DFT code (180 atoms): 40 s on one H100."]}